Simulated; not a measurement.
{"formula": "Mg2Ag5Al3", "space_group": "C2/m", "property": "Bader charges", "method": {"name": "r²SCAN, with Bader's analysis of the density", "program": "our DFT code", "known_error": "In our tests on over 100 crystals, our DFT code's and VASP's mean charges of an element differed by 0.01 e in the median, and by about 0.3 e at most, in perchlorates, where our DFT code's match a calculation with all the electrons."}, "notes": ["Sites are numbered by element in the order of the structure's list, and are given only where an element's atoms differ by 0.05 e or more.", "A Bader charge is not an oxidation state: in a salt it's usually smaller, and in an alloy it also counts how the atoms share the space.", "Our own script averages the atoms' charges, and gives any maximum of the density on a bond between two like atoms of a non-metal or metalloid to those atoms.", "Electrons between the atoms, as in an electride, count as an atom's unless the density has a maximum there."], "values": {"mean_charges_e": {"Mg": 1.57, "Ag": -1.03, "Al": 0.68}, "charges_of_unlike_sites_e": {"Ag1": -1.25, "Ag2": -1.28, "Ag3": -0.68, "Al1": 1.04, "Al2": 0.5}, "mean_basin_volumes_Å3": {"Mg": 6.6, "Ag": 24.0, "Al": 15.5}}, "structure": {"cell": {"a": 9.657, "b": 4.4, "c": 8.469, "beta": 90.71}, "sites": [["Mg", "4i", 0.4519, 0, 0.7793], ["Ag", "2a", 0, 0, 0], ["Ag", "4i", 0.1679, 0, 0.7478], ["Ag", "4i", 0.3391, 0, 0.4649], ["Al", "2c", 0, 0, 0.5], ["Al", "4i", 0.2622, 0, 0.0962]], "relaxed_in": "r²SCAN", "starting_structure": "a calculated one from the Alexandria database"}, "ground_state": {"method": "r²SCAN", "program": "our DFT code", "energy_above_hull_meV_per_atom": 93, "magnetic_order": "none"}, "run_times": {"this_property": ["Our DFT code, r²SCAN single point with Bader charges (10 atoms, 540 k-points): 13 s on 16 vCPUs (AMD EPYC)."]}}